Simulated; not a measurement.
{"material": "amorphous Ge₄₄Se₅₆", "family": "selector and phase-change alloys", "design": {"base": "Se", "second": "Ge", "second_percent": 44, "third": null, "third_percent": 0, "fourth": null, "fourth_percent": 0}, "nominal_atomic_percent": {"Ge": 44.0, "Se": 56.0}, "method": "One cell of this glass, which learned potentials quenched from the melt and DFT then relaxed. One cell's values scatter about the glass's. The melts were cooled under a load, which was chosen to bring six trial glasses near their measured densities. So fast a quench leaves more disorder than a real glass has, and the composition may really crystallise or unmix. VASP then calculated the cells in r²SCAN+rVV10 at one k-point, without spin. A learned potential proposes how the ions follow a strain or a field, and directions in which it slides are pinned. That can leave one cell's modulus a fifth too high. The moduli are Voigt's averages, an upper bound. Neighbours are counted within 0.4 Å of the sum of their covalent radii but not across four-membered rings, and their means are over the atoms. The mean bond length averages each kind of bond's median. The formation energy is from the elements' crystals and molecules, with no correction. The electrons' responses are plain r²SCAN's. The spectrum is of independent electrons on a finer mesh, with the empty bands raised by HSE06's shift. Tauc's line is fitted where α is 100,000 to 400,000 per cm. The index is at 1550 nm, from that spectrum alone. The index leaves out the defects' absorption, below the Tauc gap or under 0.25 eV in r²SCAN. A nearly gapless cell's index can be a fifth from the others'.", "check_against_measurements": {"summary": "Against measurements on chalcogenide films and glasses, this method's mean error, and its root-mean-square error in a change, were: density 3% low and 4% (32 cases, and 1 with no value); Young's modulus 14% low and 20% (32 cases); index 7% high and 11% (18 cases); dielectric constant κ 4% high and 24% (8 cases, and 2 with no value); Tauc gap 22% low and 29% (27 cases). Over amorphous materials of all sorts, they were 1% high and 2% for 50 bond lengths, and 1% high and 13% for 53 coordination numbers. Between like materials the Tauc gap did no better than predicting no change. There were too few cases to judge dielectric constant κ. No formation energy or thermal conductivity was compared.", "properties": {"density": {"bar": "met", "least_change_taken_as_resolved": "10%"}, "Young's modulus": {"bar": "missed, with an error in a change of 20%, against a bar of 13% and 44% for predicting no change", "least_change_taken_as_resolved": "22%"}, "refractive index": {"bar": "missed, with an error in a change of 11%, against a bar of 3.5% and 22% for predicting no change", "least_change_taken_as_resolved": "13%"}, "mean bond length": {"bar": "missed, with an error in a change of 2.7% among films, against a bar of 2% and 22% for predicting no change", "least_change_taken_as_resolved": "4%"}, "mean coordination number": {"bar": "missed, with an error in a change of 13% (15% among films), against a bar of 10% and 69% for predicting no change", "least_change_taken_as_resolved": "17%"}}, "failed": {"Tauc gap, between like materials": "an error in a change of 29%, against a bar of 9% and 24% for predicting no change"}}, "atoms_in_the_cell": {"Ge": 44, "Se": 56}, "density_g_per_cm3": 4.662, "youngs_modulus_gpa": 19.941, "mean_coordination": 2.86, "mean_bond_length_angstrom": 2.481, "formation_energy_ev_per_atom": -0.155, "static_dielectric_constant": 17.683, "refractive_index": 3.098, "tauc_gap_ev": 1.082, "bulk_modulus_gpa": 20.009, "shear_modulus_gpa": 7.475, "electronic_dielectric_constant": 9.012, "hse06_gap_between_levels_at_gamma_ev": 1.289, "failures": [], "structure_from_the_learned_potential": {"cubic_cell_side_angstrom": 13.879, "positions_angstrom": {"Ge": [[13.725, 7.923, 10.842], [2.341, 1.151, 8.752], [3.181, 7.257, 8.647], [7.994, 4.431, 3.779], [8.666, 2.303, 0.581], [12.556, 9.635, 0.105], [10.052, 0.718, 4.003], [13.456, 1.483, 12.055], [8.49, 6.482, 2.12], [1.711, 4.167, 2.71], [11.925, 4.974, 4.928], [12.07, 3.979, 13.35], [5.304, 12.691, 0.876], [4.911, 5.093, 2.454], [0.736, 9.609, 3.161], [2.456, 7.904, 5.085], [12.992, 13.165, 9.255], [2.288, 5.459, 10.342], [6.862, 12.902, 12.85], [8.604, 5.774, 10.269], [4.38, 4.321, 11.839], [10.832, 6.967, 8.172], [3.283, 10.34, 5.068], [5.415, 9.187, 2.249], [10.75, 10.626, 1.73], [9.705, 10.874, 6.672], [12.214, 4.863, 2.358], [7.504, 6.726, 12.288], [1.835, 10.808, 8.416], [9.368, 13.658, 1.014], [5.158, 0.387, 10.57], [0.045, 1.902, 4.983], [11.045, 8.393, 4.425], [3.406, 1.381, 3.588], [5.063, 3.131, 8.22], [11.011, 1.409, 7.329], [5.099, 2.312, 13.635], [8.312, 3.218, 7.217], [8.608, 9.181, 9.447], [1.454, 7.493, 0.208], [5.604, 9.227, 7.421], [13.862, 12.034, 11.254], [6.094, 12.828, 3.204], [11.762, 4.932, 11.016]], "Se": [[10.864, 7.222, 2.326], [10.715, 13.309, 8.863], [2.173, 11.294, 10.695], [4.251, 6.916, 6.502], [11.582, 12.968, 1.537], [12.906, 7.269, 13.336], [9.544, 4.952, 5.764], [13.685, 5.539, 9.55], [6.124, 4.189, 10.072], [0.588, 3.394, 12.919], [3.152, 1.428, 11.103], [4.451, 10.491, 0.5], [6.459, 2.263, 1.745], [0.976, 10.099, 0.66], [7.967, 9.078, 11.772], [12.548, 7.192, 5.805], [12.203, 10.417, 3.824], [8.935, 8.874, 5.278], [0.105, 12.076, 7.393], [12.175, 10.487, 11.756], [3.879, 11.361, 7.209], [1.19, 8.585, 7.958], [8.088, 7.087, 8.291], [8.988, 5.603, 13.787], [13.725, 1.593, 9.585], [2.196, 7.741, 11.666], [5.387, 0.438, 4.824], [2.743, 3.555, 8.104], [7.672, 10.995, 8.29], [5.672, 10.583, 4.24], [3.788, 7.537, 2.812], [6.12, 3.842, 6.246], [5.561, 11.985, 11.082], [2.039, 0.874, 5.601], [9.813, 3.111, 2.675], [5.283, 6.414, 12.954], [8.791, 0.95, 6.178], [9.055, 12.157, 13.014], [9.915, 3.846, 9.804], [11.183, 1.776, 12.554], [10.863, 9.504, 8.573], [12.262, 0.236, 5.396], [5.582, 0.767, 8.287], [6.928, 1.294, 11.993], [1.826, 11.703, 3.859], [10.68, 7.079, 10.87], [3.155, 4.346, 0.837], [3.474, 4.004, 4.31], [3.662, 0.342, 0.264], [0.469, 13.428, 13.069], [13.511, 3.823, 6.313], [7.558, 8.637, 1.419], [0.108, 2.361, 2.62], [0.472, 6.122, 2.922], [4.809, 8.674, 9.659], [8.425, 12.458, 3.068]]}}, "structure_relaxed_by_dft": {"cubic_cell_side_angstrom": 13.948, "positions_angstrom": {"Ge": [[13.866, 8.022, 10.954], [2.431, 1.103, 8.747], [3.234, 7.243, 8.735], [8.054, 4.307, 3.809], [8.776, 2.375, 0.526], [12.548, 9.615, 0.139], [10.212, 0.689, 3.954], [13.602, 1.449, 12.004], [8.462, 6.458, 2.188], [1.685, 4.339, 2.749], [11.965, 5.078, 4.991], [12.173, 3.944, 13.384], [5.303, 12.713, 0.85], [4.899, 5.19, 2.556], [0.65, 9.609, 3.343], [2.535, 7.83, 5.186], [13.071, 13.179, 9.234], [2.227, 5.438, 10.419], [6.857, 12.907, 12.897], [8.661, 5.878, 10.381], [4.386, 4.295, 11.899], [10.872, 7.035, 8.278], [3.289, 10.332, 5.063], [5.446, 9.229, 2.257], [10.71, 10.66, 1.722], [9.771, 10.968, 6.778], [12.23, 4.962, 2.403], [7.547, 6.766, 12.413], [1.811, 10.768, 8.367], [9.512, 13.766, 0.893], [5.217, 0.406, 10.595], [0.064, 2.035, 5.053], [11.031, 8.488, 4.501], [3.419, 1.555, 3.577], [5.085, 3.18, 8.25], [11.025, 1.432, 7.351], [5.155, 2.294, 13.73], [8.367, 3.129, 7.222], [8.637, 9.276, 9.511], [1.43, 7.431, 0.298], [5.63, 9.25, 7.505], [13.887, 12.022, 11.249], [6.129, 12.895, 3.15], [11.831, 4.998, 11.086]], "Se": [[10.83, 7.266, 2.435], [10.784, 13.364, 8.869], [2.083, 11.134, 10.679], [4.458, 7.031, 6.599], [11.691, 12.923, 1.391], [12.966, 7.259, 13.376], [9.556, 4.946, 5.764], [13.67, 5.696, 9.573], [6.091, 4.313, 10.101], [0.636, 3.381, 12.871], [3.223, 1.499, 11.103], [4.486, 10.497, 0.476], [6.609, 2.218, 1.73], [0.891, 10.021, 0.827], [7.969, 9.126, 11.831], [12.568, 7.308, 5.878], [12.175, 10.507, 3.826], [8.942, 8.924, 5.413], [0.134, 12.121, 7.357], [12.12, 10.616, 11.901], [3.875, 11.362, 7.232], [1.267, 8.534, 7.812], [8.121, 7.165, 8.37], [9.104, 5.695, 13.894], [13.864, 1.537, 9.525], [2.239, 7.648, 11.754], [5.246, 0.305, 4.802], [2.758, 3.534, 8.08], [7.802, 11.162, 8.401], [5.679, 10.63, 4.235], [3.825, 7.595, 2.809], [6.161, 3.842, 6.264], [5.533, 12.046, 11.106], [2.056, 0.924, 5.54], [9.911, 3.079, 2.677], [5.386, 6.31, 13.149], [8.855, 0.896, 6.069], [9.052, 12.158, 13.076], [9.933, 3.925, 9.913], [11.328, 1.731, 12.474], [10.913, 9.587, 8.68], [12.417, 0.315, 5.499], [5.703, 0.834, 8.328], [6.962, 1.25, 12.067], [1.823, 11.721, 3.872], [10.724, 7.162, 10.99], [3.169, 4.385, 0.904], [3.369, 4.246, 4.428], [3.669, 0.355, 0.355], [0.614, 13.475, 12.972], [13.565, 3.935, 6.405], [7.568, 8.631, 1.439], [0.076, 2.517, 2.679], [0.414, 6.312, 2.847], [4.822, 8.7, 9.763], [8.498, 12.687, 3.033]]}}, "run_times": ["melt and quench on a learned NEP in LAMMPS, and an anneal on PET-MAD-S 1.6, 6 runs (100 atoms): 723 to 1,231 s each on 4 vCPUs (AMD EPYC, Intel Xeon).", "r²SCAN+rVV10 relaxation in VASP, 6 runs (100 atoms): 414 to 1,139 s each on 16 vCPUs (AMD EPYC, Intel Xeon).", "r²SCAN response to a field in VASP, 4 runs (100 atoms): 1,394 to 2,604 s each on 16 vCPUs (AMD EPYC, Intel Xeon).", "r²SCAN+rVV10 force constants in VASP, 4 runs (100 atoms): 352 to 466 s each on 16 vCPUs (Intel Xeon).", "r²SCAN+rVV10 elastic constants in VASP, 6 runs (100 atoms): 584 to 890 s each on 16 vCPUs (AMD EPYC, Intel Xeon).", "HSE06 levels in VASP, 4 runs (100 atoms): 144 to 190 s each on 16 vCPUs (AMD EPYC, Intel Xeon).", "r²SCAN optical spectrum in VASP, 4 runs (100 atoms): 378 to 600 s each on 16 vCPUs (AMD EPYC, Intel Xeon)."]}